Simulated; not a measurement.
{"formula": "NiPtSi2", "space_group": "P2_1/m", "property": "Raman spectrum", "method": {"name": "harmonic modes at Γ, from force constants by perturbation theory in r²SCAN", "program": "The DFT code, with our own scripts for the modes and their symmetries", "known_error": "In our tests on 8 metals, half of 23 measured Raman lines were met within 2.1%, but three were 13 to 15% off."}, "notes": ["Only a few kinds of bond are examined in naming a mode's motion, so it may also stretch others.", "The lines' areas aren't calculated.", "The k-points can move a metal's low modes far: in our tests a denser mesh raised one by half in one metal, and made a large imaginary one real in another.", "The values leave out spin–orbit coupling."], "caution": "Some of these results are doubtful; see the notes after them.", "structure": {"cell": {"a": 5.298, "b": 3.489, "c": 5.858, "beta": 90.32}, "sites": [["Ni", "2e", 0.0045, 0.25, 0.3078], ["Pt", "2e", 0.5011, 0.25, 0.1994], ["Si", "2e", 0.1608, 0.25, 0.918], ["Si", "2e", 0.7023, 0.25, 0.5812]], "relaxed_in": "r²SCAN", "starting_structure": "an ordered model of a disordered alloy, made by putting other elements into a structure from the Materials Project or the Crystallography Open Database and relaxing it with the learned potential PET-OMat"}, "values": {"lines_allowed_by_symmetry": 12, "strongest_line_cm-1": null, "strongest_line_percent_of_area": null, "strongest_line_efficiency_1e-9_per_cm_per_sr": null, "total_efficiency_1e-9_per_cm_per_sr": null, "lines": [{"frequency_cm-1": 98, "symmetry": "Bg", "kinetic_energy_and_motion": "Pt 94%"}, {"frequency_cm-1": 118, "symmetry": "Ag", "kinetic_energy_and_motion": "Pt 90%"}, {"frequency_cm-1": 135, "symmetry": "Bg", "kinetic_energy_and_motion": "Ni 88%"}, {"frequency_cm-1": 152, "symmetry": "Ag", "kinetic_energy_and_motion": "Pt 88%"}, {"frequency_cm-1": 196, "symmetry": "Ag", "kinetic_energy_and_motion": "Ni 85%"}, {"frequency_cm-1": 234, "symmetry": "Ag", "kinetic_energy_and_motion": "Ni 79%"}, {"frequency_cm-1": 280, "symmetry": "Ag", "kinetic_energy_and_motion": "Si 97%; stretches Ni–Si and Pt–Si"}, {"frequency_cm-1": 310, "symmetry": "Bg", "kinetic_energy_and_motion": "Si 89%; stretches Ni–Si and Pt–Si"}, {"frequency_cm-1": 318, "symmetry": "Ag", "kinetic_energy_and_motion": "Si 89%; stretches Ni–Si and Pt–Si"}, {"frequency_cm-1": 319, "symmetry": "Bg", "kinetic_energy_and_motion": "Si 93%; stretches Pt–Si and Ni–Si"}, {"frequency_cm-1": 353, "symmetry": "Ag", "kinetic_energy_and_motion": "Si 95%; stretches Pt–Si"}, {"frequency_cm-1": 412, "symmetry": "Ag", "kinetic_energy_and_motion": "Si 93%; stretches Pt–Si and Ni–Si"}], "optical_modes_by_where_symmetry_allows_them": {"Raman": "8Ag + 4Bg", "infrared": "3Au + 6Bu"}}, "ground_state": {"method": "r²SCAN", "program": "dft", "energy_above_hull_meV_per_atom": 0, "magnetic_order": "none"}, "notes_on_the_results": {"notes": ["In r²SCAN the crystal has no gap, so any laser would be in resonance.", "A separate calculation of its harmonic spectrum, by frozen waves, found no imaginary mode at its own wavevectors."]}, "run_times": {"this_property": ["r²SCAN DFPT Γ-point phonons with their ground state (8 atoms, 784 k-points): 15 min on 16 vCPUs (AMD EPYC)."]}}